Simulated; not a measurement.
{"formula": "CaLaP", "space_group": "I4/mmm", "property": "magnetic moments under pressure", "method": {"name": "r²SCAN+rVV10, from cells of slightly less and more volume with the shape and atoms relaxed, at 0 K", "program": "dft", "known_error": "In our tests of r²SCAN on three strongly magnetic metals, the net moment's fall with pressure was within 12% of the measured one in two of them, but three times too small in YFe₂, and in 29 crystals whose d ln m/d ln V was 1 or more, another meta-GGA found no magnetic order in half, and typically differed by a factor of two in the rest."}, "caution": "Some of these results are doubtful; see the notes after them.", "structure": {"cell": {"a": 4.39, "c": 16.294}, "sites": [["Ca", "4c", 0, 0.5, 0], ["La", "4e", 0, 0, 0.1808], ["P", "4e", 0, 0, 0.3709]], "relaxed_in": "r²SCAN+rVV10", "starting_structure": "a guess, made by putting other elements into a structure that a learned potential had relaxed, and scaling its cell"}, "values": {"log_moment_slope_with_log_volume": -4.42, "hydrostatic_bulk_modulus_GPa": 58.3}, "ground_state": {"method": "r²SCAN+rVV10", "program": "dft", "energy_above_hull_meV_per_atom": 100, "magnetic_order": "antiferromagnetic"}, "notes_on_the_results": {"notes": ["With 2% less and more volume (steps of 0.02 in ln V), and the shape and atoms relaxed, in the same magnetic order, the pressure changes by +1.19 and −1.14 GPa, which is a bulk modulus of 58.3 GPa. Each 1% of volume changes a by 0.40% and c by 0.20%.", "The integral of the spin density's size, which is 0.23 μB per atom, changes by +11.06% when squeezed and by −6.64% when stretched, so d ln m/d ln V is −4.42.", "Its elastic constants didn't settle whether the structure is mechanically stable, and these results are for it with its symmetry kept.", "The remaining notes are on the crystal's structure and ground state.", "Only some starts reach its moments, and DFT often gives such a metal moments that the real one lacks, so this one's may not be real."]}, "run_times": {"this_property": ["r²SCAN+rVV10 relaxation in a fixed cell, 7 runs (12 atoms, 363 k-points, spin-polarised, 4 steps): 41 to 63 s each on 16 vCPUs (Intel Xeon), summing to 5.7 min."]}}